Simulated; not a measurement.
{"formula": "Y3Sc3IrTe2", "space_group": "P-62m", "property": "phonon-limited electrical resistivity", "method": {"name": "An attempt at harmonic phonons and their coupling to each spin's electrons by linear response in PBEsol, without spin–orbit coupling", "program": "dft", "known_error": "It leaves out magnons and disorder of the spins, and in our tests it gave 0.24 to 0.79 times the measured resistivities of seven magnets that are ordered at 300 K, and Fe's current a polarisation of 21%, against 77% measured in a film (arXiv:2412.20531)."}, "notes": ["It's in PBEsol since we don't run r²SCAN's linear response on magnets."], "caution": "The crystal's structure or ground state is in some doubt; see the notes after the results.", "values": {"resistivity_300K_microohm_cm": null}, "structure": {"cell": {"a": 7.971, "c": 4.021}, "sites": [["Y", "3f", 0.3898, 0, 0], ["Sc", "3g", 0.7705, 0, 0.5], ["Ir", "1a", 0, 0, 0], ["Te", "2d", "1/3", "2/3", 0.5]], "relaxed_in": "r²SCAN", "starting_structure": "a calculated one from the Open Quantum Materials Database"}, "ground_state": {"method": "r²SCAN", "program": "dft", "energy_above_hull_meV_per_atom": 8, "magnetic_order": "ferromagnetic", "kind_of_order_is_decided_in_this_method": false}, "notes_on_the_results": {"notes": ["No value is given. PBEsol loses its moments, so the response would be of another state than the ground state's. Either state may be the real one.", "The remaining notes are on the crystal's structure and ground state.", "The magnetic order is undecided, since the lowest states are too close to rank with confidence. DFT often gives a metal weak moments that the real one lacks, so this one's may not be real."]}, "run_times": {"this_property": ["PBEsol single point, 3 runs (9 atoms): from 20 s (54 k-points, spin-polarised) to 54 s (637 k-points, spin-polarised) on 4 vCPUs (Intel Xeon), summing to 1.7 min.", "PBEsol relaxation (9 atoms, 225 k-points, spin-polarised, 6 steps): 24 s on 16 vCPUs (Intel Xeon).", "Together these used 13 vCPU-minutes."]}}